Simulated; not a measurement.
{"formula": "FeAu2InO6", "space_group": "C2/c", "property": "Mössbauer parameters", "of": {"nucleus": "197Au"}, "method": {"name": "r²SCAN", "program": "dft", "known_error": "Those of linear gold(I) were 11 to 38% too small, and those of square-planar gold(III) up to 1.9 mm/s off, most of all where the measured one is near zero. These runs use the DFT code's usual PAW data, as the ground state did."}, "notes": ["The hyperfine field rests on the calculated magnetic order, leaves out its orbital and dipolar parts, which can be as large, and isn't given as a value. It has hardly been tested at this nucleus, and may be several times off.", "Spin–orbit coupling is left out, which can move the gradients at and beside Au and In. In our tests it moved some heavy elements' by next to nothing, and Bi's in Bi₂Se₃ by over half.", "The gradients are those of the magnetic state, whose order, uneven filling of the orbitals or slight distortion can give a site a gradient or an asymmetry that the structure's symmetry forbids.", "The remaining notes are on the crystal's structure and ground state.", "In our tests on oxides, the gap in r²SCAN with a U missed measured ones by 0.5 eV on average, and was about as often too wide as too narrow.", "r²SCAN+U can choose the wrong magnetic order, or give one to a crystal that really has none."], "values": {"sites": {"Au": {"isomer_shift_mm_per_s": null, "quadrupole_splitting_mm_per_s": 1.17, "Vzz_1e21_V_per_m2": 10.6, "asymmetry": 0.52, "Vzz_axis": "at 49° to its shortest bond (to O)", "contact_hyperfine_field_T": null}}}, "structure": {"cell": {"a": 12.034, "b": 7.229, "c": 5.815, "beta": 106.51}, "sites": [["Fe", "4e", 0, 0.1124, 0.25], ["Au", "8f", 0.2466, 0.3712, 0.2557], ["In", "4e", 0, 0.6308, 0.25], ["O", "8f", 0.0743, 0.3303, 0.131], ["O", "8f", 0.0858, 0.0784, 0.6153], ["O", "8f", 0.185, 0.3769, 0.7635]], "relaxed_in": "r²SCAN+U (U = 2.5 eV on Fe)", "starting_structure": "a calculated one from the Alexandria database"}, "ground_state": {"method": "r²SCAN+U", "program": "dft", "energy_above_hull_meV_per_atom": 70, "magnetic_order": "antiferromagnetic"}, "notes_on_the_results": {"notes": ["The parameters are for atoms at rest. Velocities are for the γ ray of 77.3 keV. They are calculated without the U, on the structure and in the magnetic order that r²SCAN+U gave. The splitting has the sign of eQVzz, for the ground level's tabulated quadrupole moment Q of +547 mb (Stone, IAEA, INDC(NDS)-0833, 2021).", "At Au the isomer shift comes out as +1.03 mm/s.", "At Au the calculation gives a contact hyperfine field of size 10.4 T.", "By Löwdin's projections in the DFT code, Au's d orbitals hold 8.99 electrons, and dxy + dx²−y² − (dxz + dyz)/2 − dz² is +0.09, with z along the axis of Vzz. These counts move charge from anions to cations, so they compare only between sites with like neighbours, and to about 0.03 electron. A positive imbalance makes Vzz more positive, but uneven p orbitals, which aren't counted, often outweigh it.", "The isomer shift is against a source in Pt, from the density at the nucleus by a straight line that is fitted to the measured shifts of 12 sites. It misses those by nearly a fifth of their range, so the shift isn't given as a value."]}, "run_times": {"this_property": ["r²SCAN single point with electric field gradients (20 atoms, 150 k-points, spin-polarised): 2.2 min on 4 vCPUs (Intel Xeon).", "r²SCAN single point (20 atoms, 48 k-points, spin-polarised): 30 s on 4 vCPUs (AMD EPYC).", "r²SCAN single point (20 atoms, 150 k-points, spin-polarised): 23 s on 16 vCPUs (AMD EPYC).", "r²SCAN single point (20 atoms, 150 k-points, spin-polarised): 63 s on 16 vCPUs (AMD EPYC).", "Together these used 34 vCPU-minutes."]}}